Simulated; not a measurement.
{"formula": "Ca4TlPb3", "space_group": "P4/mmm", "property": "plasma frequency and Fermi velocity", "method": {"name": "r²SCAN", "program": "The DFT code and BoltzTraP2 26.3.1", "known_error": "In our tests on 28 metals, its plasma frequencies missed the measured ones by 13% in the median and were mostly too high, most of all in the magnets Fe and FeSn, at 1.7 and 2.6 times the measured."}, "notes": ["BoltzTraP2 interpolated the bands from 1467 irreducible k-points. The sums over the Fermi surface are at 300 K, without spin–orbit coupling. The plasma frequency is Drude's, unscreened. All electrons are taken to have one mean free path λ, which isn't calculated. Correlations that make electrons heavier are left out."], "values": {"plasma_frequency_eV": 5.85, "rms_fermi_velocity_1e5_m_per_s": 9.76, "resistivity_times_mean_free_path_1e-16_ohm_m2": 15.0, "lowest_plasma_frequency_eV": 3.62, "highest_plasma_frequency_eV": 6.69, "resistivity_times_mean_free_path_along_best_axis_1e-16_ohm_m2": 11.9, "resistivity_times_mean_free_path_along_worst_axis_1e-16_ohm_m2": 30.7}, "structure": {"cell": {"a": 3.818, "c": 16.299}, "sites": [["Ca", "2g", 0, 0, 0.1188], ["Ca", "2g", 0, 0, 0.3698], ["Tl", "1c", 0.5, 0.5, 0], ["Pb", "1d", 0.5, 0.5, 0.5], ["Pb", "2h", 0.5, 0.5, 0.2406]], "relaxed_in": "r²SCAN", "starting_structure": "a calculated one from the Alexandria database"}, "ground_state": {"method": "r²SCAN", "program": "dft", "energy_above_hull_meV_per_atom": 16, "magnetic_order": "none"}, "notes_on_the_results": {"notes": ["The plasma frequency is 6.69 eV in the ab plane and 3.62 along c, with a root mean square of 5.85. On their own k-mesh, these sums have 0.41 states per eV and atom at the Fermi level.", "The resistivity times λ is 11.9 × 10⁻¹⁶ Ω m² in the ab plane and 30.7 along c, with a harmonic mean of 15.0."]}, "run_times": {"this_property": ["r²SCAN single point with band energies, 2 runs (8 atoms, 200 k-points): 15 s (bands at 44 k-points) and 32 s (bands at 98 k-points) on 4 vCPUs (Intel Xeon).", "r²SCAN single point with band energies, 7 runs (8 atoms, 200 k-points): from 11 s to 24 s (both of those: bands at 320 k-points) on 16 vCPUs, summing to 2.1 min.", "BoltzTraP2, band interpolation and Boltzmann transport, 5 runs (8 atoms, 9 bands): from 12 s (225 irreducible k-points) to 23 s (1,467 irreducible k-points) on 4 vCPUs (AMD EPYC), summing to 81 s.", "Together these used 42 vCPU-minutes."]}}